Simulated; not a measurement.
{"formula": "La2Ni4Sb3P", "space_group": "P-4m2", "property": "electric field gradients and quadrupole couplings", "method": {"name": "r²SCAN", "program": "our DFT code", "known_error": "In our tests on 74 crystals, 83 quadrupole couplings of various elements lay typically 10% from the measured ones, and within 25% four times in five, though small ones can be far off."}, "notes": ["The gradients are for atoms at rest. Vzz is the tensor's principal value of largest size. A coupling is the size of eQVzz/h, for the isotope's tabulated quadrupole moment Q (Stone, IAEA, INDC(NDS)-0833, 2021). A site's number counts its element's sites in the structure's order.", "Spin–orbit coupling is left out, which can move the gradients at and beside Sb. In our tests it moved some heavy elements' by next to nothing, and Bi's in Bi₂Se₃ by over half."], "caution": "Some of these results are doubtful; see the notes after them.", "values": {"sites": {"La": {"Vzz_1e21_V_per_m2": 1.04, "asymmetry": 0.55, "isotope": "139La", "quadrupole_coupling_size_MHz": 5.18, "highest_NQR_line_MHz": 1.08}, "Ni1": {"Vzz_1e21_V_per_m2": -0.01}, "Ni2": {"Vzz_1e21_V_per_m2": -0.15, "asymmetry": 0.0, "isotope": "61Ni", "quadrupole_coupling_size_MHz": 0.582, "highest_NQR_line_MHz": 0.291}, "Ni3": {"Vzz_1e21_V_per_m2": 1.52, "asymmetry": 0.32, "isotope": "61Ni", "quadrupole_coupling_size_MHz": 5.94, "highest_NQR_line_MHz": 3.02}, "Sb1": {"Vzz_1e21_V_per_m2": -17.6, "asymmetry": 0.0, "Vzz_axis": "along c", "isotope": "121Sb", "quadrupole_coupling_size_MHz": 231, "highest_NQR_line_MHz": 69.3}, "Sb2": {"Vzz_1e21_V_per_m2": 3.37, "asymmetry": 0.1, "Vzz_axis": "along c (towards a neighbouring Ni)", "isotope": "121Sb", "quadrupole_coupling_size_MHz": 44.2, "highest_NQR_line_MHz": 13.2}, "P": {"Vzz_1e21_V_per_m2": -4.85, "asymmetry": 0.0}}}, "structure": {"cell": {"a": 4.42, "c": 9.799}, "sites": [["La", "2g", 0, 0.5, 0.2536], ["Ni", "1a", 0, 0, 0], ["Ni", "1b", 0.5, 0.5, 0], ["Ni", "2g", 0, 0.5, 0.6072], ["Sb", "1c", 0.5, 0.5, 0.5], ["Sb", "2g", 0, 0.5, 0.8696], ["P", "1d", 0, 0, 0.5]], "relaxed_in": "r²SCAN", "starting_structure": "a calculated one from the Alexandria database"}, "ground_state": {"method": "r²SCAN", "program": "our DFT code", "energy_above_hull_meV_per_atom": 73, "magnetic_order": "none"}, "notes_on_the_results": {"notes": ["By Löwdin's projections, Sb1's p orbital along the axis of Vzz holds 1.29 electrons, and the two across it 1.10 each on average; Sb2's p orbital along the axis of Vzz holds 1.24 electrons, and the two across it 1.26 each on average. These counts move charge from anions to cations, so they compare only between sites with like neighbours, and to about 0.03 electron. In our tests an imbalance of under 0.2 electron followed the gradient poorly.", "The gradient at Ni1, Ni2 and Ni3 is less sure than the known error says. In our repeats of gradients over 0.3 × 10²¹ V/m² that passed our other checks, our DFT code's and VASP's sizes differed by over a quarter at 17 of 48 sites of Ni and 12 of 44 of Ir, against 4% of all others.", "At La, Ni1, Ni2, Ni3 and P, a coarser mesh of k-points may change the gradient by up to a quarter, or by 0.04 × 10²¹ V/m² where it is small.", "At Ni1 the asymmetry comes out as 0.00, and 61Ni's coupling and highest NQR line as 0.046 and 0.023 MHz. Only Vzz is given as a value, and it shows only that the gradient is near zero, since in a metal so small a one may be mostly the k-mesh's noise."]}, "run_times": {"this_property": ["Our DFT code, r²SCAN single point with electric field gradients (10 atoms, 2,028 k-points): 35 s on 16 vCPUs (AMD EPYC).", "Our DFT code, r²SCAN single point with electric field gradients (10 atoms, 968 k-points): 74 s on 4 vCPUs (AMD EPYC).", "Our DFT code, r²SCAN single point (10 atoms, 486 k-points): 72 s on 4 vCPUs (AMD EPYC).", "Together these used 19 vCPU-minutes."]}}